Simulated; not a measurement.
{"step": "SiHN(CH3)2* → SiN(CH3)2* + H*", "face": "CoSi₂(111)", "about": "Part of a network of reactions for the thermal atomic layer deposition of CoSi2 on itself. The slab was cut from the crystal at rev-vdW-DF2's lattice (a = 5.349 Å), and is 10.7 Å thick, with its lowest 50% of atoms held and Si outermost. In rev-vdW-DF2 it had the lowest surface energy of 18 endings of 9 low-index faces that aren't polar, each in its smallest cell, at chemical potentials midway between those of the film's equilibria with its two neighbouring solids. In rev-vdW-DF2's tests of this slab with Cl, CO and an adatom, a finer k-mesh than the energies' moved an energy of adsorption by up to 0.02 eV (1.6%), a wider cell (where the site was the same) by 0.01 eV (1.2%), and more held layers by 0.09 eV (7.5%), where the percentages are of those energies' mean size.", "method": "Plane-wave PAW DFT in our DFT code. rev-vdW-DF2 made the structures and vibrations, from starts that learned potentials proposed, and r²SCAN+rVV10, optB88-vdW and RPBE are single points on those structures. optB88-vdW is close kin to rev-vdW-DF2, so their agreement shows little, and RPBE has no dispersion, so it binds large fragments too weakly. A star marks what is adsorbed. Each fragment is alone in its cell on a clean face, where a film that grows is crowded and rough. Energies are electronic, with no zero-point energy unless they say so. The slab is Co36Si72, with its lowest 54 atoms held, in a cell of 1.12 nm² by 30 Å, with a dipole correction. Its k-mesh is 2×2 shifted for structures and 3×3 shifted for energies, which are extrapolated from a Gaussian smearing of 0.2 eV. Each energy had a search for lower electronic states. rev-vdW-DF2's also tested for a magnet, and the other methods have spin only where it found one. Wavenumbers are with the slab held still, so by the reduced mass the stretch of a bond to one of its atoms is too low, by up to about half where that atom is much the lighter. Reactants and products are each at their lowest found, and apart, from runs that aren't among those timed here. Atoms count as bonded within 1.22 times the sum of their covalent radii plus 0.1 Å, and hollows of different stacking aren't told apart.", "search": "The learned potential PET-MAD began 18 scans and 40 guesses with the bonds half made, and refined the lowest, which it also tried at 24 other places. Another learned potential climbed from 32 copies of the lowest tops. DFT tried 1 of the lowest paths, and a lower one may exist. Moves between sites and conformers are taken to be faster than the step. One calculator jumped between all these structures, which is the likely cause of any warning on its trajectory's energy.", "known_errors": ["Against 15 barriers of small molecules on Ru, Rh, Ir and NiAl, derived from measurements (three are those of functionals that match molecular beams, one of them RPBE), the mean absolute error was 0.41 eV (46% of the mean size) in rev-vdW-DF2, 0.50 (55%) in r²SCAN+rVV10, 0.35 (39%) in optB88-vdW and 0.16 (18%) in RPBE. On average rev-vdW-DF2 put the 7 from the gas 0.56 eV (77%) too low, the 5 splittings on the surface 0.29 eV (31%) too low and the 3 recombinations 0.28 eV (22%) too high. In rev-vdW-DF2, 29 differences between them of over 0.2 eV (0.87 on average) were 58% off, and 86% had the right sign. So rev-vdW-DF2 missed our pass mark (0.2 eV and 25%, with differences under 50% off and 85% right in sign). RPBE met it. Trends between faces are barely tested. No measured case had a halogen, a precursor or a large ligand, or was on Mo or a silicide.", "A random 162 steps were searched again on PET-MAD alone, about three times as hard and from another seed. In rev-vdW-DF2 its top was over 0.1 eV lower (about 14% of a typical barrier) in 24, and that much higher in 11. Only 10 of the lower ones were converged saddles that lead to the products, and those were at most 0.5 eV lower.", "As a test of the program alone, VASP made r²SCAN+rVV10 single points on the same structures for 1099 steps of smaller fragments without spin. Its barriers differed from our DFT code's by a mean 0.004 eV (0.6% of their mean size), and by at most 0.03."], "outcome": "The top is a saddle that was converged on DFT's forces, with a negative curvature along its mode. DFT relaxations from its two sides gave the structures before and after it. Those could stop at 0.05 eV/Å, so either may be a shelf and no true minimum.", "top_above_the_reactants_eV": {"rev-vdW-DF2": 0.68, "r²SCAN+rVV10": 0.78, "optB88-vdW": 0.69, "RPBE": 0.75, "range": "0.10 eV, 14% of their mean size (0.10 eV without RPBE)"}, "reaction_energy_eV": {"rev-vdW-DF2": 0.03, "r²SCAN+rVV10": -0.21, "optB88-vdW": 0.18, "RPBE": -0.39, "range": "0.57 eV, 281% of their mean size (0.39 eV without RPBE)", "signs": "differ"}, "rates": {"about": "By transition-state theory, at kT/h over the highest in free energy of the top and the two sides, with no tunnelling, diffusion or count of equivalent paths. Where two fragments meet, a constant is per site, and is to be multiplied by both coverages. The adsorbate's atoms vibrate harmonically on a rigid slab, with imaginary modes and those under 50 cm⁻¹ raised to that, which understates the entropy of what is loosely bound.", "°C": [200, 300, 400], "forward": {"rev-vdW-DF2_zero_point_change_to_the_top_eV": -0.08, "rev-vdW-DF2_prefactor_over_the_top_at_300_°C_per_s": "1.1e+13", "log10_rate_constant_per_s": {"rev-vdW-DF2": [6.5, 7.7, 8.6], "r²SCAN+rVV10": [5.4, 6.8, 7.8], "optB88-vdW": [6.5, 7.7, 8.5], "RPBE": [5.8, 7.2, 8.1], "range": [1.1, 0.9, 0.8], "range_without_RPBE": [1.1, 0.9, 0.8]}}, "backward": {"rev-vdW-DF2_zero_point_change_to_the_top_eV": -0.03, "rev-vdW-DF2_prefactor_over_the_top_at_300_°C_per_s": "1.2e+12", "log10_rate_constant_per_s": {"rev-vdW-DF2": [5.4, 6.6, 7.4], "r²SCAN+rVV10": [1.8, 3.6, 4.9], "optB88-vdW": [6.9, 7.8, 8.5], "RPBE": [0.3, 2.4, 3.8], "range": [6.6, 5.4, 4.7], "range_without_RPBE": [5.1, 4.2, 3.6]}}}, "in_rev-vdW-DF2": {"apart": {"SiHN(CH3)2*": "N to 1 Si; Si to 1 Co and 3 Si", "SiN(CH3)2*": "Si to 3 Co and 4 Si", "H*": "H to 1 Co and 1 Si"}, "along_the_path": {"before": {"eV_against_the_top_on_the_structures_mesh": -0.68, "parting_Si10–H11_Å": 1.5, "bonded": "N to 1 Si; Si to 1 Co and 3 Si"}, "top": {"eV_against_the_top_on_the_structures_mesh": 0.0, "parting_Si10–H11_Å": 2.28, "bonded": "N to 1 Si; Si to 1 Co and 3 Si; H to 1 Si"}, "after": {"eV_against_the_top_on_the_structures_mesh": -0.58, "parting_Si10–H11_Å": 3.25, "bonded": "N to 1 Si; Si to 1 Co and 2 Si; H to 1 Co and 1 Si"}}, "at_the_top": {"bonds_to_the_slab_Å": {"N5–Si(s)": [1.94], "Si10–Co(s)": [2.27], "Si10–Si(s)": [2.51, 2.69, 2.88], "H11–Si(s)": [1.56]}, "own_bonds_Å": {"C1–N5": 1.49, "N5–C6": 1.49, "N5–Si10": 1.97}, "bader_charge_e": -0.64, "bader_charges_e": {"C1": 0.28, "N5": -1.47, "C6": 0.28, "Si10": 0.69}, "work_function_eV": {"clean": 5.15, "with_it": 4.3}, "d_band_centre_of_the_bonded_atoms_when_clean_eV": -1.26, "largest_move_of_a_slab_atom_Å": 0.09, "wavenumbers_cm-1": "220i 80 104 157 200 225 227 250 264 287 313 438 450 475 863 1001 1066 1095 1138 1200 1382 1408 1415 1421 1435 1440 1734 2923 2926 2998 2999 3021 3027", "structure_Å": "C1 0.00 0.00 2.69; H2 0.87 -0.66 2.80; H3 -0.77 -0.54 2.12; H4 -0.40 0.28 3.68; N5 0.40 1.23 1.96; C6 1.38 1.99 2.77; H7 1.65 2.92 2.25; H8 0.94 2.23 3.75; H9 2.29 1.39 2.90; Si10 -1.21 2.31 1.57; H11 -2.93 0.82 1.63; Si(s) 0.86 0.96 0.09; Co(s) -1.06 2.04 -0.69; Si(s) -2.95 0.91 0.07; Si(s) -1.00 4.29 0.04"}}, "run_times": ["a search for a fragment's poses with the learned potential PET-MAD (119 atoms): 800 s on 16 vCPUs (AMD EPYC).", "a search for a step's saddles with the learned potential PET-MAD (119 atoms): 1,925 s on 16 vCPUs (AMD EPYC).", "rev-vdW-DF2 search for a saddle and its ends in our DFT code, with the learned potential PET-MAD choosing the steps (119 atoms): 765 s on 16 vCPUs (AMD EPYC).", "rev-vdW-DF2 relaxation of a slab in our DFT code (108 atoms): 32 s on 16 vCPUs (AMD EPYC).", "rev-vdW-DF2 single point on a slab in our DFT code, with a search for lower electronic states, 3 runs (108 to 119 atoms): 27 to 502 s each on 16 vCPUs (AMD EPYC).", "r²SCAN+rVV10 single point on a slab in our DFT code, with a search for lower electronic states, 2 runs (108 to 119 atoms): 159 to 263 s each on 16 vCPUs (AMD EPYC).", "optB88-vdW single point on a slab in our DFT code, with a search for lower electronic states, 2 runs (108 to 119 atoms): 43 to 108 s each on 16 vCPUs (AMD EPYC).", "RPBE single point on a slab in our DFT code, with a search for lower electronic states, 2 runs (108 to 119 atoms): 38 to 70 s each on 16 vCPUs (AMD EPYC).", "searches for saddles and their ends with a learned potential, and not DFT (119 atoms): 26 s on one shared H100.", "rev-vdW-DF2 force constants of an adsorbate by finite differences in our DFT code, 2 runs (119 atoms): 631 to 947 s each on 16 vCPUs (AMD EPYC)."]}